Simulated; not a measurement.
{"formula": "Sr7CaCo3Fe5O24", "space_group": "Cm", "property": "Bader charges", "method": {"name": "r²SCAN+U (U = 2.3 eV on Co and 2.5 eV on Fe), with Bader's analysis of the density", "program": "our DFT code", "known_error": "In our tests on over 100 crystals, our DFT code's and VASP's mean charges of an element differed by 0.01 e in the median, and by about 0.3 e at most, in perchlorates, where our DFT code's match a calculation with all the electrons."}, "notes": ["Sites are numbered by element in the order of the structure's list, and are given only where an element's atoms differ by 0.05 e or more.", "A Bader charge is not an oxidation state: in a salt it's usually smaller, and in an alloy it also counts how the atoms share the space.", "Our own script averages the atoms' charges, and gives any maximum of the density on a bond between two like atoms of a non-metal or metalloid to those atoms.", "Electrons between the atoms, as in an electride, count as an atom's unless the density has a maximum there.", "The remaining notes are on the crystal's structure and ground state.", "r²SCAN+U can choose the wrong magnetic order, or give one to a crystal that really has none."], "caution": "The crystal's structure or ground state is in some doubt; see the notes after the results.", "values": {"mean_charges_e": {"Sr": 1.63, "Ca": 1.65, "Co": 1.75, "Fe": 1.96, "O": -1.17}, "charges_of_unlike_sites_e": {"O1": -1.15, "O2": -1.14, "O3": -1.19, "O4": -1.19, "O5": -1.17, "O6": -1.19, "O7": -1.14, "O8": -1.2, "O9": -1.19, "O10": -1.2, "O11": -1.13, "O12": -1.18, "O13": -1.18, "O14": -1.17}, "mean_basin_volumes_Å3": {"Sr": 15.0, "Ca": 12.0, "Co": 6.9, "Fe": 6.6, "O": 11.8}}, "structure": {"cell": {"a": 10.854, "b": 10.851, "c": 7.692, "beta": 89.98}, "sites": [["Sr", "2a", -0.0051, 0, -0.0001], ["Sr", "2a", -0.0053, 0, 0.4975], ["Sr", "2a", 0.5, 0, 0], ["Sr", "4b", 0.2479, 0.2522, 0.4976], ["Sr", "4b", 0.2475, 0.2526, 0], ["Ca", "2a", 0.5068, 0, 0.4968], ["Co", "2a", 0.2487, 0, 0.2493], ["Co", "4b", 0.4976, 0.2492, 0.2496], ["Fe", "2a", 0.2484, 0, 0.7472], ["Fe", "2a", 0.7471, 0, 0.2495], ["Fe", "2a", 0.7471, 0, 0.7484], ["Fe", "4b", 0.4975, 0.249, 0.748], ["O", "2a", 0.2471, 0, 0.0159], ["O", "2a", 0.2502, 0, 0.482], ["O", "2a", 0.746, 0, 0.5011], ["O", "2a", 0.7456, 0, -0.0031], ["O", "4b", 0.1242, 0.3797, 0.254], ["O", "4b", 0.1221, 0.3775, 0.745], ["O", "4b", 0.115, 0.1329, 0.2502], ["O", "4b", 0.125, 0.1232, 0.7469], ["O", "4b", 0.3712, 0.122, 0.7481], ["O", "4b", 0.3713, 0.3757, 0.749], ["O", "4b", 0.3809, 0.1313, 0.2495], ["O", "4b", 0.3687, 0.3779, 0.2484], ["O", "4b", 0.4987, 0.2493, -0.0116], ["O", "4b", 0.4968, 0.247, 0.5087]], "relaxed_in": "r²SCAN+U (U = 2.3 eV on Co and 2.5 eV on Fe)", "starting_structure": "a calculated one from the Materials Project"}, "ground_state": {"method": "r²SCAN+U", "program": "our DFT code", "energy_above_hull_meV_per_atom": 33, "magnetic_order": "ferromagnetic"}, "notes_on_the_results": {"notes": ["The remaining notes are on the crystal's structure and ground state.", "The crystal comes out as a metal with its U, which suits insulators: a U favours moments, and an order of charges or orbitals that would open a gap can be missed."]}, "run_times": {"this_property": ["Our DFT code, r²SCAN+U single point with Bader charges (40 atoms, 200 k-points, spin-polarised): 6.3 min on 16 vCPUs (AMD EPYC)."]}}